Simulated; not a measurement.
{"material": "Al₃Sc(111) on CoSi(001) (FeSi structure)", "family": "metal films on ceramics with which they would react", "design": {"metal": "Al3Sc(111)", "substrate": "CoSi(001)"}, "interface": "Al₃Sc(111) on CoSi(001) (FeSi structure)", "metal_structure": "L1₂", "model": "A clean film on a clean face, at 0 K. It is strained to a common cell with at least six of its atoms to a layer, and never to a smaller one or a multiple of that, even where the two lattices match, so it usually meets the face at many different sites. The work of adhesion is the work to part them, or twice the metal's surface energy if that is less. The contact angle follows from it by the Young–Dupré equation.", "method": "r²SCAN+rVV10 with PAW at 450 eV, in the DFT code. The learned potential PET-MAD searched for the face's reconstruction and the film's placing, and DFT relaxed the lowest that it found, with the ceramic's lower half held and the film's outer layers rigid. There is no dipole correction. Each material's crystal and surface energy, and an insulator's band edges, were calculated once beforehand, and aren't among this design's timed runs.", "check_against_measurements": {"summary": "This method failed its check. On 45 pairs that would react, changes in the work of adhesion were 1.3 J/m² from those of liquid drops, mostly read at second hand, where 0.45 was allowed and predicting none gives 0.94. Under half of the large changes had the right sign. The drops' works were divided by 0.78, for temperature. A real drop lies on the products of its reaction, while this film lies on the unreacted crystal. The angle was not scored, and the height and any barrier are unchecked.", "properties": {}}, "warnings": ["To fit the cell, the film is strained by over 7% in one direction, far more than a thick film would hold. The work to part is that strained film's, while the metal's surface energy, which sets the contact angle and caps the work of adhesion, is the unstrained one.", "The film is perfectly ordered, and none of its elements is let gather at a face. Its contact angle is only formal."], "caution": "Some of these results are doubtful; see the notes after them.", "work_of_adhesion_J_per_m2": 3.0, "work_to_part_J_per_m2": 3.03, "work_to_part_before_sides_relax_J_per_m2": 3.46, "work_to_part_by_PET_MAD_J_per_m2": 2.62, "given_back_as_sides_relax_J_per_m2": {"film": 0.3, "ceramic": 0.13}, "contact_angle_degrees": 0, "metal_surface_energy_J_per_m2": 1.5, "ceramic_surface_energy_mean_of_both_faces_J_per_m2": 2.4, "first_layer_above_highest_ceramic_atom_angstrom": 1.9, "first_layer_to_nearest_ceramic_atom": {"Al–Co": {"least_angstrom": 2.34, "mean_angstrom": 2.48, "film_atoms": 9, "film_atoms_near_the_least": 8, "near_means_within_angstrom": 0.35}, "Al–Si": {"least_angstrom": 2.46, "mean_angstrom": 2.69, "film_atoms": 9, "film_atoms_near_the_least": 7, "near_means_within_angstrom": 0.35}, "Sc–Co": {"least_angstrom": 2.64, "mean_angstrom": 2.74, "film_atoms": 3, "film_atoms_near_the_least": 3, "near_means_within_angstrom": 0.35}, "Sc–Si": {"least_angstrom": 2.56, "mean_angstrom": 2.71, "film_atoms": 3, "film_atoms_near_the_least": 3, "near_means_within_angstrom": 0.35}}, "in_the_top_angstrom_of_a_cell_of_the_bare_face": "2 Si and 2 Co", "area_angstrom2": 95.7, "film_principal_strains": [0.0726, 0.0321], "angle_as_laid_between_film_shortest_in_plane_bond_and_face_shortest_repeat_degrees": 14.0, "k_mesh": [4, 2, 1], "crystals": ["CoSi is indexed in P213, with a = 4.376 Å, as DFT relaxed it. It started from the Crystallography Open Database's entry 1010036, which PET-MAD relaxed first.", "Al₃Sc is indexed in Pm-3m, with a = 4.079 Å, as DFT relaxed it. It started from the Materials Project's entry mp-2121, which PET-MAD relaxed first."], "structure_relaxed_by_PET_MAD": {"cell_angstrom": [[4.376, 4.376, 0.0], [-8.751, 13.127, 0.0], [0.0, 0.0, 27.404]], "elements": ["Co", "Co", "Co", "Co", "Co", "Si", "Si", "Si", "Si", "Si", "Si", "Si", "Si", "Si", "Si", "Co", "Co", "Co", "Co", "Co", "Co", "Co", "Co", "Co", "Co", "Si", "Si", "Si", "Si", "Si", "Si", "Si", "Si", "Si", "Si", "Co", "Co", "Co", "Co", "Co", "Co", "Co", "Co", "Co", "Co", "Si", "Si", "Si", "Si", "Si", "Si", "Si", "Si", "Si", "Si", "Co", "Co", "Co", "Co", "Co", "Co", "Co", "Co", "Co", "Co", "Si", "Si", "Si", "Si", "Si", "Si", "Si", "Si", "Si", "Si", "Co", "Co", "Co", "Co", "Co", "Al", "Al", "Al", "Al", "Al", "Al", "Al", "Al", "Al", "Sc", "Sc", "Sc", "Al", "Al", "Al", "Al", "Al", "Al", "Al", "Al", "Al", "Sc", "Sc", "Sc", "Al", "Al", "Al", "Al", "Al", "Al", "Al", "Al", "Al", "Sc", "Sc", "Sc", "Al", "Al", "Al", "Al", "Al", "Al", "Al", "Al", "Al", "Sc", "Sc", "Sc"], "positions_angstrom": [[-0.494, 11.359, 5.547], [-4.87, 11.359, 5.547], [-4.87, 15.735, 5.547], [-0.494, 2.608, 5.547], [-0.494, 6.984, 5.547], [-2.69, 10.552, 5.5], [-2.69, 14.927, 5.5], [1.685, 1.8, 5.5], [1.685, 6.176, 5.5], [-2.69, 6.176, 5.5], [-0.43, 9.167, 6.126], [-4.805, 9.167, 6.126], [-4.805, 13.543, 6.126], [3.946, 4.792, 6.126], [-0.43, 4.792, 6.126], [-2.654, 12.703, 6.346], [-7.03, 12.703, 6.346], [1.721, 3.952, 6.346], [1.721, 8.328, 6.346], [-2.654, 8.328, 6.346], [-1.749, 10.467, 7.622], [-6.125, 10.467, 7.622], [-6.125, 14.842, 7.622], [2.627, 6.091, 7.622], [-1.749, 6.091, 7.622], [-3.975, 11.342, 7.635], [-3.975, 15.718, 7.635], [0.401, 2.591, 7.635], [0.401, 6.967, 7.635], [-3.975, 6.967, 7.635], [-1.778, 12.717, 8.458], [-6.154, 12.717, 8.458], [2.598, 3.966, 8.458], [-1.778, 3.966, 8.458], [-1.778, 8.342, 8.458], [-3.92, 9.207, 8.503], [-3.92, 13.583, 8.503], [0.456, 0.456, 8.503], [0.456, 4.831, 8.503], [0.456, 9.207, 8.503], [-0.469, 11.4, 9.755], [-4.842, 11.397, 9.77], [-4.84, 15.775, 9.787], [-0.466, 2.642, 9.79], [-0.447, 7.023, 9.764], [-2.615, 10.526, 9.825], [-6.983, 10.516, 9.839], [1.766, 1.773, 9.834], [1.777, 6.138, 9.859], [-2.595, 6.137, 9.805], [-0.408, 9.16, 10.63], [-4.772, 9.163, 10.64], [-4.77, 13.512, 10.67], [3.961, 4.781, 10.679], [-0.398, 4.777, 10.64], [-2.659, 12.642, 10.697], [-7.026, 12.652, 10.682], [1.729, 3.897, 10.722], [1.725, 8.282, 10.705], [-2.647, 8.258, 10.645], [-1.734, 10.476, 11.92], [-6.086, 10.457, 11.964], [-6.066, 14.843, 11.956], [2.65, 6.108, 12.031], [-1.701, 6.104, 11.913], [-3.929, 11.308, 12.174], [-3.942, 15.704, 12.112], [0.415, 2.607, 12.136], [0.434, 7.006, 12.113], [-3.981, 6.965, 12.002], [-1.652, 12.697, 12.786], [-6.109, 12.627, 12.81], [2.632, 3.921, 12.914], [-1.779, 3.996, 12.851], [-1.704, 8.258, 12.718], [-3.843, 9.112, 12.843], [-3.879, 13.496, 12.93], [-8.275, 13.547, 12.869], [0.434, 4.854, 12.868], [0.428, 9.269, 12.873], [-0.68, 17.168, 15.099], [0.574, 11.6, 14.592], [-6.96, 18.935, 14.619], [-2.56, 12.212, 15.046], [3.4, 10.608, 14.515], [-4.473, 17.816, 15.134], [-0.117, 14.469, 14.911], [1.246, 8.614, 15.014], [-2.173, 19.165, 14.325], [-3.039, 15.249, 14.8], [2.768, 13.802, 15.019], [-4.58, 20.769, 14.938], [-4.313, 16.263, 17.262], [1.428, 14.874, 17.249], [2.937, 9.043, 17.176], [-1.424, 15.58, 17.226], [0.041, 9.741, 17.281], [-2.82, 21.485, 17.154], [-3.567, 13.506, 17.27], [2.171, 11.865, 17.114], [-5.136, 19.288, 17.298], [-2.213, 18.53, 17.181], [-0.677, 12.626, 17.21], [0.69, 6.838, 17.183], [-1.937, 13.91, 19.548], [3.897, 12.452, 19.548], [-3.396, 19.744, 19.548], [-0.479, 19.015, 19.548], [0.98, 13.181, 19.548], [-6.313, 20.474, 19.548], [-2.666, 16.827, 19.548], [-1.208, 10.993, 19.548], [-4.125, 22.662, 19.548], [0.251, 16.098, 19.548], [1.709, 10.264, 19.548], [-5.584, 17.557, 19.548], [-0.965, 17.314, 21.904], [0.494, 11.479, 21.904], [-6.799, 18.772, 21.904], [-2.423, 12.208, 21.904], [3.411, 10.75, 21.904], [-3.882, 18.043, 21.904], [-0.236, 14.396, 21.904], [1.223, 8.562, 21.904], [-1.694, 20.231, 21.904], [-3.153, 15.126, 21.904], [2.682, 13.667, 21.904], [-4.611, 20.96, 21.904]]}, "structure_relaxed_by_DFT": {"cell_angstrom": [[4.376, 4.376, 0.0], [-8.751, 13.127, 0.0], [0.0, 0.0, 27.404]], "elements": ["Co", "Co", "Co", "Co", "Co", "Si", "Si", "Si", "Si", "Si", "Si", "Si", "Si", "Si", "Si", "Co", "Co", "Co", "Co", "Co", "Co", "Co", "Co", "Co", "Co", "Si", "Si", "Si", "Si", "Si", "Si", "Si", "Si", "Si", "Si", "Co", "Co", "Co", "Co", "Co", "Co", "Co", "Co", "Co", "Co", "Si", "Si", "Si", "Si", "Si", "Si", "Si", "Si", "Si", "Si", "Co", "Co", "Co", "Co", "Co", "Co", "Co", "Co", "Co", "Co", "Si", "Si", "Si", "Si", "Si", "Si", "Si", "Si", "Si", "Si", "Co", "Co", "Co", "Co", "Co", "Al", "Al", "Al", "Al", "Al", "Al", "Al", "Al", "Al", "Sc", "Sc", "Sc", "Al", "Al", "Al", "Al", "Al", "Al", "Al", "Al", "Al", "Sc", "Sc", "Sc", "Al", "Al", "Al", "Al", "Al", "Al", "Al", "Al", "Al", "Sc", "Sc", "Sc", "Al", "Al", "Al", "Al", "Al", "Al", "Al", "Al", "Al", "Sc", "Sc", "Sc"], "positions_angstrom": [[-0.494, 11.359, 5.547], [-4.87, 11.359, 5.547], [-4.87, 15.735, 5.547], [-0.494, 2.608, 5.547], [-0.494, 6.984, 5.547], [-2.69, 10.552, 5.5], [-2.69, 14.927, 5.5], [1.685, 1.8, 5.5], [1.685, 6.176, 5.5], [-2.69, 6.176, 5.5], [-0.43, 9.167, 6.126], [-4.805, 9.167, 6.126], [-4.805, 13.543, 6.126], [3.946, 4.792, 6.126], [-0.43, 4.792, 6.126], [-2.654, 12.703, 6.346], [-7.03, 12.703, 6.346], [1.721, 3.952, 6.346], [1.721, 8.328, 6.346], [-2.654, 8.328, 6.346], [-1.749, 10.467, 7.622], [-6.125, 10.467, 7.622], [-6.125, 14.842, 7.622], [2.627, 6.091, 7.622], [-1.749, 6.091, 7.622], [-3.975, 11.342, 7.635], [-3.975, 15.718, 7.635], [0.401, 2.591, 7.635], [0.401, 6.967, 7.635], [-3.975, 6.967, 7.635], [-1.778, 12.717, 8.458], [-6.154, 12.717, 8.458], [2.598, 3.966, 8.458], [-1.778, 3.966, 8.458], [-1.778, 8.342, 8.458], [-3.92, 9.207, 8.503], [-3.92, 13.583, 8.503], [0.456, 0.456, 8.503], [0.456, 4.831, 8.503], [0.456, 9.207, 8.503], [-0.469, 11.396, 9.775], [-4.84, 11.386, 9.79], [-4.831, 15.764, 9.795], [-0.465, 2.634, 9.798], [-0.446, 7.018, 9.778], [-2.621, 10.528, 9.838], [-6.984, 10.515, 9.857], [1.764, 1.771, 9.842], [1.774, 6.14, 9.864], [-2.602, 6.14, 9.816], [-0.412, 9.16, 10.626], [-4.775, 9.158, 10.649], [-4.772, 13.513, 10.666], [3.953, 4.777, 10.67], [-0.399, 4.772, 10.638], [-2.657, 12.651, 10.716], [-7.026, 12.663, 10.687], [1.727, 3.903, 10.706], [1.725, 8.297, 10.695], [-2.648, 8.267, 10.652], [-1.733, 10.453, 11.931], [-6.09, 10.44, 11.989], [-6.081, 14.84, 11.954], [2.646, 6.109, 12.024], [-1.699, 6.087, 11.92], [-3.94, 11.305, 12.158], [-3.949, 15.7, 12.102], [0.404, 2.604, 12.102], [0.432, 6.991, 12.084], [-3.981, 6.951, 12.022], [-1.645, 12.659, 12.81], [-6.109, 12.61, 12.802], [2.628, 3.919, 12.883], [-1.785, 3.97, 12.84], [-1.706, 8.22, 12.717], [-3.821, 9.115, 12.843], [-3.88, 13.504, 12.914], [-8.275, 13.542, 12.861], [0.442, 4.843, 12.868], [0.429, 9.234, 12.866], [-0.69, 17.192, 15.085], [0.654, 11.644, 14.6], [-6.95, 18.968, 14.584], [-2.586, 12.235, 15.042], [3.428, 10.605, 14.508], [-4.46, 17.837, 15.127], [-0.144, 14.483, 14.878], [1.252, 8.58, 14.999], [-2.157, 19.158, 14.296], [-3.086, 15.273, 14.783], [2.8, 13.876, 14.935], [-4.543, 20.772, 14.895], [-4.297, 16.292, 17.264], [1.471, 14.874, 17.245], [2.953, 9.057, 17.152], [-1.431, 15.593, 17.22], [0.041, 9.75, 17.263], [-2.849, 21.486, 17.186], [-3.567, 13.529, 17.26], [2.225, 11.954, 17.146], [-5.095, 19.315, 17.295], [-2.197, 18.569, 17.144], [-0.67, 12.651, 17.169], [0.728, 6.839, 17.164], [-1.922, 13.917, 19.536], [3.913, 12.459, 19.536], [-3.38, 19.751, 19.536], [-0.463, 19.022, 19.536], [0.996, 13.188, 19.536], [-6.297, 20.481, 19.536], [-2.651, 16.834, 19.536], [-1.192, 11.0, 19.536], [-4.109, 22.668, 19.536], [0.266, 16.105, 19.536], [1.725, 10.271, 19.536], [-5.568, 17.564, 19.536], [-0.949, 17.32, 21.891], [0.509, 11.486, 21.891], [-6.783, 18.779, 21.891], [-2.408, 12.216, 21.891], [3.427, 10.757, 21.891], [-3.866, 18.05, 21.891], [-0.22, 14.403, 21.891], [1.239, 8.569, 21.891], [-1.678, 20.238, 21.891], [-3.137, 15.133, 21.891], [2.697, 13.674, 21.891], [-4.596, 20.967, 21.891]]}, "work_of_adhesion_is_capped": "The calculated work to part is larger than the metal's own work of cohesion, so the work of adhesion is the latter. The work to part is the interface's, and a margin of under about 0.1 J/m² doesn't settle which would break first.", "notes_on_the_results": {"known_limit": "The work to part is the strained film's, while the metal's surface energy is the unstrained one. The contact angle, the cap on the work of adhesion and any interface energy therefore mix the two, and may be biased where the strain changes the film's area by over 5%, as it does in this cell. The size of that bias wasn't calculated. ", "warnings": ["By PET-MAD's energies of known phases, these two would react, by 0.07 eV an atom. This is their contact before any new phase has grown."]}, "run_times": ["search of a film's placings with PET-MAD (128 atoms): 115 s on 16 vCPUs (AMD EPYC).", "r²SCAN+rVV10 relaxation of a slab, 5 runs (48 to 128 atoms): 50 to 295 s each on 16 vCPUs (Intel Xeon)."]}